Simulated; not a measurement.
{"formula": "Ba3Co3(TeO6)(PO4)2", "space_group": "P321", "property": "phonon spectrum", "method": {"name": "harmonic phonons by finite displacements in r²SCAN+U", "program": "The DFT code for the forces and phonopy 4.13 for the interpolation, with our own scripts for the force constants and sums", "known_error": "In our tests of r²SCAN on magnetic insulators, mostly with a U, the highest optical frequency at Γ, without any longitudinal shift, was typically 1% from the measured one and at worst 35% (17 crystals), and the entropy, which lacks the spins' part, up to 22% too low (4)."}, "notes": ["The force constants are from frozen waves at 6 distinct wavevectors, on a superlattice that is at least 10 Å across.", "Its magnetic state has less symmetry than its space group, as has any distortion that comes with it, which can split modes, and where it makes two kinds of one named point, the softer is listed.", "The LO–TO splitting is from Born charges and ε∞ found by perturbation theory with PBEsol+U, on the crystal as relaxed in PBEsol+U, with a U of 3.32 eV on Co, so the longitudinal modes and the highest frequency are less sure than the rest.", "The optical frequencies at Γ are without the shift of the longitudinal modes.", "The sums over the modes are given whether or not the crystal survives to each temperature, and leave out anharmonicity, thermal expansion and the spins' part.", "An instability between the calculated wavevectors could be missed, as could a weak one to a uniform strain.", "The Debye temperature is that of a Debye spectrum with the same mean frequency, and can lie far from the usual one, which rests on the sound waves.", "The dispersion's lines are in the reciprocal axes of the conventional cell, and run from Γ up to the wave that doubles the primitive cell. A point with * is interpolated, which is least sure for the lowest branches, and can make a real mode imaginary. At ζ = 0 the longitudinal modes have their shift for that direction. The moments make some equivalent directions unlike. Each line is only one of those, and its indices don't say which.", "The values leave out spin–orbit coupling.", "The remaining notes are on the crystal's structure and ground state.", "In our tests on oxides, the gap in r²SCAN with a U missed measured ones by 0.5 eV on average, and was about as often too wide as too narrow.", "r²SCAN+U can choose the wrong magnetic order, or give one to a crystal that really has none."], "values": {"has_imaginary_modes": false, "highest_frequency_cm-1": 1105, "optical_frequencies_at_gamma_cm-1": [65, 69, 69, 88, 88, 89, 94, 94, 96, 119, 120, 120, 134, 134, 139, 148, 167, 167, 168, 172, 172, 193, 195, 198, 198, 200, 242, 242, 262, 262, 273, 273, 283, 333, 333, 341, 426, 426, 427, 427, 468, 468, 496, 530, 530, 542, 547, 547, 580, 580, 592, 600, 616, 616, 623, 674, 674, 701, 948, 950, 989, 989, 1024, 1024, 1054, 1063], "highest_longitudinal_frequency_at_gamma_cm-1": 1091, "frequencies_at_zone_boundary_cm-1": {"L": [40, 56, 70, 70, 84, 85, 86, 93, 98, 102, 106, 106, 110, 119, 129, 133, 135, 138, 151, 153, 163, 165, 168, 169, 180, 183, 194, 198, 216, 217, 235, 262, 264, 268, 272, 272, 320, 354, 355, 427, 433, 433, 438, 473, 474, 508, 536, 538, 541, 549, 552, 552, 554, 594, 607, 618, 626, 657, 676, 679, 716, 950, 950, 988, 1000, 1014, 1027, 1077, 1088], "M": [45, 45, 52, 60, 60, 72, 82, 84, 91, 94, 104, 105, 108, 120, 125, 134, 134, 137, 144, 156, 163, 170, 180, 182, 186, 188, 199, 208, 218, 242, 247, 261, 267, 270, 277, 301, 335, 335, 340, 424, 424, 430, 436, 468, 469, 496, 536, 539, 542, 548, 567, 577, 579, 593, 598, 621, 622, 636, 675, 681, 701, 949, 950, 987, 1006, 1024, 1057, 1060, 1061], "A": [59, 59, 65, 65, 80, 89, 91, 91, 99, 102, 102, 103, 116, 123, 123, 131, 131, 148, 148, 152, 161, 161, 168, 171, 177, 177, 198, 203, 212, 212, 243, 267, 267, 269, 270, 271, 318, 353, 353, 425, 425, 436, 436, 477, 477, 511, 535, 535, 538, 548, 548, 556, 556, 592, 613, 618, 618, 674, 674, 677, 718, 949, 951, 988, 988, 1020, 1020, 1069, 1105]}, "dispersion_cm-1": {"(ζ, 0, 0)": {"ζ = 0": [0, 0, 0, 65, 69, 72, 88, 88, 89, 94, 94, 96, 119, 120, 120, 134, 139, 145, 148, 167, 168, 170, 172, 192, 193, 195, 198, 200, 201, 243, 243, 262, 273, 273, 283, 289, 333, 336, 341, 426, 427, 427, 431, 468, 469, 496, 530, 541, 542, 547, 559, 580, 586, 592, 600, 617, 623, 636, 674, 681, 701, 948, 950, 989, 1006, 1024, 1054, 1056, 1063], "ζ = 1/4*": [27, 31, 45, 62, 70, 74, 81, 85, 88, 89, 93, 106, 115, 119, 124, 134, 137, 139, 149, 163, 165, 172, 176, 185, 190, 192, 198, 205, 208, 242, 245, 265, 269, 271, 277, 297, 333, 336, 340, 425, 425, 429, 434, 468, 469, 496, 533, 539, 543, 547, 562, 579, 583, 592, 599, 619, 622, 636, 674, 681, 701, 949, 950, 988, 1006, 1024, 1055, 1058, 1062], "ζ = 1/2": [45, 45, 52, 60, 60, 72, 82, 84, 91, 94, 104, 105, 108, 120, 125, 134, 134, 137, 144, 156, 163, 170, 180, 182, 186, 188, 199, 208, 218, 242, 247, 261, 267, 270, 277, 301, 335, 335, 340, 424, 424, 430, 436, 468, 469, 496, 536, 539, 542, 548, 567, 577, 579, 593, 598, 621, 622, 636, 675, 681, 701, 949, 950, 987, 1006, 1024, 1057, 1060, 1061]}, "(ζ, ζ, 0)": {"ζ = 0": [0, 0, 0, 65, 69, 72, 88, 88, 89, 94, 94, 96, 119, 120, 120, 134, 139, 145, 148, 167, 168, 170, 172, 192, 193, 195, 198, 200, 201, 243, 243, 262, 273, 273, 283, 289, 333, 336, 341, 426, 427, 427, 431, 468, 469, 496, 530, 541, 542, 547, 559, 580, 586, 592, 600, 617, 623, 636, 674, 681, 701, 948, 950, 989, 1006, 1024, 1054, 1056, 1063], "ζ = 1/3*": [37, 37, 54, 66, 66, 67, 84, 86, 86, 104, 104, 110, 115, 115, 117, 133, 134, 134, 139, 164, 164, 171, 179, 179, 186, 186, 201, 214, 214, 244, 244, 261, 263, 274, 274, 304, 335, 335, 340, 423, 427, 427, 438, 468, 468, 496, 540, 540, 542, 546, 567, 577, 577, 597, 597, 621, 629, 629, 677, 677, 701, 949, 949, 984, 1017, 1017, 1059, 1059, 1060], "ζ = 1/2": [45, 45, 52, 60, 60, 72, 82, 84, 91, 94, 104, 105, 108, 120, 125, 134, 134, 137, 144, 156, 163, 170, 180, 182, 186, 188, 199, 208, 218, 242, 247, 261, 267, 270, 277, 301, 335, 335, 340, 424, 424, 430, 436, 468, 469, 496, 536, 539, 542, 548, 567, 577, 579, 593, 598, 621, 622, 636, 675, 681, 701, 949, 950, 987, 1006, 1024, 1057, 1060, 1061]}, "(0, 0, ζ)": {"ζ = 0": [0, 0, 0, 69, 69, 86, 88, 88, 92, 94, 94, 96, 119, 120, 120, 134, 134, 140, 148, 167, 167, 168, 172, 172, 193, 198, 198, 199, 230, 243, 243, 262, 263, 273, 273, 283, 333, 333, 348, 426, 426, 427, 427, 468, 468, 516, 530, 530, 542, 547, 547, 580, 580, 600, 605, 616, 616, 672, 674, 674, 701, 949, 950, 989, 989, 1024, 1024, 1063, 1091], "ζ = 1/4*": [38, 42, 63, 74, 77, 86, 89, 90, 95, 99, 99, 106, 111, 116, 118, 129, 131, 133, 157, 157, 160, 166, 167, 182, 188, 191, 202, 203, 206, 231, 232, 265, 269, 270, 270, 276, 337, 344, 347, 424, 424, 432, 436, 458, 488, 512, 525, 535, 541, 548, 548, 564, 571, 593, 611, 612, 625, 669, 674, 679, 710, 949, 951, 987, 991, 1021, 1023, 1067, 1098], "ζ = 1/2": [59, 59, 65, 65, 80, 89, 91, 91, 99, 102, 102, 103, 116, 123, 123, 131, 131, 148, 148, 152, 161, 161, 168, 171, 177, 177, 198, 203, 212, 212, 243, 267, 267, 269, 270, 271, 318, 353, 353, 425, 425, 436, 436, 477, 477, 511, 535, 535, 538, 548, 548, 556, 556, 592, 613, 618, 618, 674, 674, 677, 718, 949, 951, 988, 988, 1020, 1020, 1069, 1105]}}, "density_of_states": {"bin_width_cm-1": 100, "percent_of_modes": [14, 25, 13, 4, 9, 13, 8, 1, 0, 5, 7, 0]}, "mean_frequency_cm-1": 388, "mean_frequency_by_element_cm-1": {"Ba": 101, "Co": 206, "P": 635, "Te": 251, "O": 463}, "debye_temperature_of_the_mean_frequency_K": 745, "widest_gap_cm-1": 230, "branch_groups": [{"branches": 31, "range_cm-1": [0, 248], "kinetic_energy_percent": {"O": 38, "Ba": 29, "Co": 22}}, {"branches": 5, "range_cm-1": [259, 304], "kinetic_energy_percent": {"O": 74, "Co": 19}}, {"branches": 3, "range_cm-1": [318, 355], "kinetic_energy_percent": {"O": 58, "Te": 26, "Co": 15}}, {"branches": 4, "range_cm-1": [423, 438], "kinetic_energy_percent": {"O": 97}}, {"branches": 3, "range_cm-1": [458, 516], "kinetic_energy_percent": {"O": 91}}, {"branches": 14, "range_cm-1": [525, 685], "kinetic_energy_percent": {"O": 84, "P": 11}}, {"branches": 1, "range_cm-1": [701, 718], "kinetic_energy_percent": {"O": 96}}, {"branches": 2, "range_cm-1": [948, 951], "kinetic_energy_percent": {"O": 100}}, {"branches": 6, "range_cm-1": [984, 1105], "kinetic_energy_percent": {"O": 58, "P": 42}}], "zero_point_energy_meV_per_atom": 72.2, "vibrational_free_energy_meV_per_atom": {"50 K": 72, "100 K": 69, "200 K": 58, "298 K": 39, "600 K": -54, "1000 K": -232}, "vibrational_entropy_J_per_K_mol_atoms": {"50 K": 2.3, "100 K": 7.0, "200 K": 15.3, "298 K": 21.9, "600 K": 36.4, "1000 K": 48.3}, "isochoric_heat_capacity_J_per_K_mol_atoms": {"50 K": 4.4, "100 K": 9.2, "200 K": 14.9, "298 K": 18.3, "600 K": 22.5, "1000 K": 24.0}, "isochoric_specific_heat_at_298_K_J_per_g_K": 0.42, "mean_on_site_force_constant_N_per_m": {"Ba": 102, "Co": 202, "P": 993, "Te": 726, "O": 275}, "rms_displacement_along_one_axis_at_298_K_Å": {"Ba": 0.095, "Co": 0.092, "P": 0.081, "Te": 0.083, "O": 0.115}, "rms_displacement_along_one_axis_at_0_K_Å": {"Ba": 0.038, "Co": 0.044, "P": 0.042, "Te": 0.032, "O": 0.062}, "rms_displacement_by_axis_at_298_K_Å": {"Ba": {"c": 0.097, "perpendicular to c": 0.095}, "Co": {"c": 0.085, "perpendicular to c": 0.095}, "P": {"c": 0.078, "perpendicular to c": 0.082}, "Te": {"c": 0.068, "perpendicular to c": 0.09}, "O": {"c": 0.107, "perpendicular to c": 0.119}}}, "structure": {"cell": {"a": 8.497, "c": 5.322}, "sites": [["Ba", "3e", 0.4363, 0, 0], ["Co", "3f", 0.7636, 0, 0.5], ["P", "2d", "1/3", "2/3", 0.5384], ["Te", "1a", 0, 0, 0], ["O", "2d", "1/3", "2/3", 0.2512], ["O", "6g", 0.0938, 0.2146, 0.2088], ["O", "6g", 0.1899, 0.7093, 0.6485]], "relaxed_in": "r²SCAN+U (U = 2.3 eV on Co)", "starting_structure": "a calculated one from the Alexandria database"}, "ground_state": {"method": "r²SCAN+U", "program": "dft", "energy_above_hull_meV_per_atom": 1, "magnetic_order": "antiferromagnetic"}, "notes_on_the_results": {"notes": ["The zone's boundary is listed only where a wave doubles the cell. The softest mode there has 51% of its kinetic energy on Ba, 24% on Te and 20% on O, and moves the atoms mostly perpendicular to c. O moves furthest.", "The forces are those of its calculated antiferromagnetic order at 0 K."]}, "run_times": {"this_property": ["r²SCAN+U single point, 317 runs (spin-polarised): from 33 s (46 atoms, 32 k-points) to 2.6 min (92 atoms, 16 k-points) on 16 vCPUs (AMD EPYC), summing to 6.9 h.", "PBEsol+U single point, 3 runs (46 atoms, spin-polarised): from 13 s (16 k-points) to 46 s (72 k-points) on 16 vCPUs (AMD EPYC), summing to 76 s.", "PBEsol+U search for the lowest filling of the orbitals (46 atoms, 9 k-points, spin-polarised, light settings): 67 s on 16 vCPUs (AMD EPYC).", "PBEsol+U relaxation (46 atoms, 16 k-points, spin-polarised, 6 steps): 32 s on 16 vCPUs (AMD EPYC).", "PBEsol+U single point with band energies, 2 runs (46 atoms, 72 k-points, spin-polarised): 70 s (bands at 21 k-points) and 1.7 min (bands at 59 k-points) on 16 vCPUs (AMD EPYC).", "PBEsol+U DFPT permittivity and Born charges with their ground state (46 atoms, 30 k-points, further k-points of its own for the field's response, spin-polarised): 2.6 min on 16 vCPUs (AMD EPYC).", "phonopy, phonon spectrum and thermal properties from given force constants (23 atoms): 29 s on 4 vCPUs (Intel Xeon).", "phonopy, phonon density of states from given force constants (23 atoms): 11 s on 4 vCPUs (Intel Xeon).", "phonopy, phonon dispersion from given force constants (23 atoms): 2 s on 4 vCPUs (Intel Xeon).", "Together these used 113 vCPU-hours."]}}